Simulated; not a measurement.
{"formula": "NdOCl", "space_group": "P4/nmm", "property": "infrared spectrum", "method": {"name": "r²SCAN, from the harmonic vibrations at Γ and the Born charges", "program": "our DFT code", "known_error": "In our tests of r²SCAN on 200 measured infrared and Raman lines of 41 crystals, half of the frequencies were within 1.6% and nine in ten within 7%, soft ones worst, but no intensity was compared with a measurement; none of those tests used our PAW files with 4f in the core."}, "notes": ["By symmetry, the optical modes are 2A1g + B1g + 3Eg, seen in Raman spectra alone; and 2A2u + 2Eu, seen in infrared spectra alone.", "Only a few kinds of bond are examined in naming a mode's motion, so it may also stretch others.", "The lines are at their harmonic, transverse frequencies. Stability away from Γ wasn't calculated. Intensities are areas, averaged over directions and for a mole of the formula as it's written. A relative one has the largest as 100, and is null where symmetry forbids the line. Brackets give the direction of the field that is absorbed. Only the main shares of the kinetic energy are given.", "The remaining notes are on the crystal's structure and ground state.", "Nd is calculated as trivalent, with its 4f electrons held in the core, so their moment and levels are left out. Its PAW file is pslibrary's, regenerated with an added f projector that was set by agreement with VASP.", "The gap in r²SCAN is usually too narrow, but the 4f levels that are left out, above all Pr's and Tb's, can really lie inside a wide gap, and make the real one narrower still."], "values": {"infrared_active_lines": 4, "strongest_line_cm-1": 349, "its_intensity_km_per_mol": 1164, "total_intensity_km_per_mol": 1751, "highest_polar_longitudinal_frequency_cm-1": 552, "lines": [{"frequency_cm-1": 109, "symmetry": "Eu (⊥ c)", "relative_intensity": 16, "raman_active": false, "kinetic_energy": "Cl 81%, Nd 18%"}, {"frequency_cm-1": 122, "symmetry": "Eg", "relative_intensity": null, "raman_active": true, "kinetic_energy": "Nd 99%"}, {"frequency_cm-1": 159, "symmetry": "A2u (∥ c)", "relative_intensity": 12, "raman_active": false, "kinetic_energy": "Cl 78%, Nd 21%"}, {"frequency_cm-1": 182, "symmetry": "Eg", "relative_intensity": null, "raman_active": true, "kinetic_energy": "Cl 99%"}, {"frequency_cm-1": 185, "symmetry": "A1g", "relative_intensity": null, "raman_active": true, "kinetic_energy": "Nd 81%, Cl 19%"}, {"frequency_cm-1": 217, "symmetry": "A1g", "relative_intensity": null, "raman_active": true, "kinetic_energy": "Cl 81%, Nd 19%"}, {"frequency_cm-1": 349, "symmetry": "Eu (⊥ c)", "relative_intensity": 100, "raman_active": false, "kinetic_energy": "O 91%", "motion": "stretches Nd–O"}, {"frequency_cm-1": 368, "symmetry": "B1g", "relative_intensity": null, "raman_active": true, "kinetic_energy": "O 100%", "motion": "stretches Nd–O"}, {"frequency_cm-1": 481, "symmetry": "Eg", "relative_intensity": null, "raman_active": true, "kinetic_energy": "O 99%", "motion": "stretches Nd–O"}, {"frequency_cm-1": 486, "symmetry": "A2u (∥ c)", "relative_intensity": 22, "raman_active": false, "kinetic_energy": "O 91%", "motion": "stretches Nd–O"}]}, "structure": {"origin_choice": 2, "cell": {"a": 4.051, "c": 6.805}, "sites": [["Nd", "2c", 0.25, 0.25, 0.1739], ["O", "2a", 0.75, 0.25, 0], ["Cl", "2c", 0.25, 0.25, 0.6284]], "relaxed_in": "r²SCAN", "starting_structure": "a measured one from the Crystallography Open Database"}, "ground_state": {"method": "r²SCAN", "program": "our DFT code", "energy_above_hull_meV_per_atom": 0, "magnetic_order_without_4f_moments": "none"}, "notes_on_the_results": {"notes": ["The Born charges, as means over directions and each element's atoms, are 3.99 for Nd, −2.61 for O and −1.38 for Cl."]}, "run_times": {"this_property": ["Our DFT code, r²SCAN DFPT Γ-point phonons, permittivity and Born charges with their ground state (6 atoms, 96 k-points, 384-point k-mesh for the field's response in a reduced basis, 864-point k-mesh for the sum of the electric susceptibility): 1.7 min on 4 vCPUs (Intel Xeon 6975P-C)."]}}